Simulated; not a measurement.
{"formula": "CuTh2(PO4)3", "space_group": "C2/c", "property": "effective masses", "method": {"name": "r²SCAN without spin–orbit coupling or phonons, as the bare bands' conductivity masses, averaged over each edge's carriers at 300 K", "program": "The DFT code and BoltzTraP2 26.3.1"}, "notes": ["A carrier's mass is the harmonic mean over directions.", "The distance to the next band is the least at one k-point, among the states within 0.1 eV of the edge.", "Values are capped at 50 mₑ. A heavier mass is only rough, and the interpolation's noise can make it far too light.", "In reality an actinide's 5f bands are much changed by spin–orbit coupling and by correlation, which are left out, so the figures for any edge that is made of them are only a rough guide.", "Coordinates of k are in the reciprocal axes of the conventional cell.", "The remaining notes are on the crystal's structure and ground state.", "r²SCAN puts Cu's and Ag's filled d levels too high, so such a compound's gap is typically 0.8 to 1.5 eV too narrow, and can close."], "caution": "Some of these results are doubtful; see the notes after them.", "values": {"electron_mass_mₑ": 3.8, "electron_masses_by_direction_mₑ": {"along c": 2.0, "along b": 4.0, "normal to the bc plane": 16}, "electron_density_of_states_mass_mₑ": 3.5, "effective_density_of_conduction_states_at_300_K_per_cm3": 1.7e+20, "conduction_bottom_at": "Γ", "distance_to_the_next_conduction_band_eV": 0.01, "hole_mass_mₑ": 4.8, "hole_masses_by_direction_mₑ": {"along c": 1.6, "along b": 46, "normal to the bc plane": "over 50"}, "hole_density_of_states_mass_mₑ": 7.1, "effective_density_of_valence_states_at_300_K_per_cm3": 4.7e+20, "valence_top_at": "zone-boundary point k = (1, 0, 0)", "distance_to_the_next_valence_band_eV": 0.26}, "structure": {"cell": {"a": 22.249, "b": 6.758, "c": 7.059, "beta": 109.77}, "sites": [["Cu", "4a", 0, 0, 0], ["Th", "8f", 0.1398, 0.3535, 0.1239], ["P", "4e", 0, 0.3571, 0.25], ["P", "8f", 0.1813, 0.182, 0.6685], ["O", "8f", 0.0351, 0.2219, 0.1424], ["O", "8f", 0.0523, 0.4837, 0.3923], ["O", "8f", 0.1451, 0.0128, 0.1123], ["O", "8f", 0.1522, 0.3144, 0.7971], ["O", "8f", 0.1718, 0.3123, 0.4807], ["O", "8f", 0.2484, 0.3544, 0.2168]], "relaxed_in": "r²SCAN", "starting_structure": "a measured one from the Crystallography Open Database"}, "ground_state": {"method": "r²SCAN", "program": "dft", "energy_above_hull_meV_per_atom": 0, "magnetic_order": "none"}, "notes_on_the_results": {"notes": ["The valence band comes within 0.02 eV of its top at Γ too.", "Holes, whose edge lies at the zone-boundary point k = (1, 0, 0): 1.65 mₑ along c, 46.3 along b and 22000 normal to the bc plane, with a harmonic mean of 4.78. Their band comes within 0.02 eV of that edge at Γ, where the gap counts as direct. Their density-of-states mass, with all bands and valleys, is 7.07 mₑ. At the edge's own wavevector, the next band lies 0.35 eV lower. Among the states within 0.1 eV of the edge, that vertical distance falls to about 0.26 eV."], "on_the_method": {"known_error": "We have no test on bands as narrow as its electrons' and holes', whose masses depend strongly on the functional, and whose real carriers often hop as small polarons."}}, "run_times": {"this_property": ["r²SCAN single point with band energies, 5 runs (36 atoms, 20 k-points): from 21 s (bands at 32 k-points) to 73 s (bands at 320 k-points) on 16 vCPUs (AMD EPYC), summing to 3.9 min.", "BoltzTraP2, band interpolation and Boltzmann transport (36 atoms, 16 bands, 475 irreducible k-points): 6 s on 4 vCPUs (AMD EPYC).", "Together these used 63 vCPU-minutes."]}}